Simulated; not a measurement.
{"formula": "Sr2CuO4", "space_group": "I4/mmm", "property": "optical response and colour of a metal", "method": {"name": "r²SCAN", "program": "dft", "known_error": "In our tests on 21 metals, its reflectance near 633 nm missed the measured one by 4 percentage points in the median, but by 19 to 28 in copper, TiN and AuAl₂, and in an earlier test by 38 in VN."}, "notes": ["The spectrum is that of independent particles, without local fields or spin–orbit coupling. The free electrons' damping isn't calculated, but taken as 0.1 eV. The transitions between bands are smeared by 0.1 eV, and their lifetimes, which would smooth peaks and dips, are left out.", "A reflectance is a flat surface's at normal incidence, and the colour is that of its mirror reflection in daylight. They and ε are means over polarisations. The film is free-standing and has that mean ε, and the sunlight is AM1.5G. The sphere is far smaller than the wavelength, and a value for a range is a mean over photon energy. The dip is the lowest clear local minimum from 390 to 750 nm, and its place is only rough.", "Correlation, which makes the electrons of a narrow d band heavier, is left out, so the real plasma energies are probably lower.", "The lowest plasmon is taken as the first energy at which ε₁ rises through zero with an ε₂ under 2, or under 5 if that zero is sharp. The strongest peak of energy loss can lie far higher."], "caution": "The crystal's structure or ground state is in some doubt; see the notes after the results.", "values": {"unscreened_plasma_energy_of_free_electrons_eV": 3.34, "least_unscreened_plasma_energy_over_polarisations_eV": 0.62, "polarisation_of_plasmon_and_onset": "across c", "lowest_plasmon_eV": 3.58, "interband_onset_eV": null, "width_of_clear_window_above_plasmon_eV": 2.97, "reflectance_percent": {"450 nm": 42, "550 nm": 31, "633 nm": 43, "650 nm": 42}, "permittivity_at_633_nm": {"ε1": 0.02, "ε2": 5.7}, "dip_in_reflectance": {"wavelength_nm": 550, "reflectance_percent": 31}, "interband_ε2": {"0.5 eV": 12, "0.75 eV": 6.4, "1 eV": 4.1, "1.25 eV": 5.2, "1.5 eV": 6.5, "2 eV": 5.1, "3 eV": 1.9, "5 eV": 0.2}, "colour_CIELAB": {"L*": 67, "a*": 10, "b*": -5, "C*": 11}, "sunlight_absorbed_by_an_opaque_piece_percent": 55, "daylight_through_a_10_nm_film_percent": 59, "width_of_hyperbolic_range_eV": 0.88, "absorption_of_a_small_sphere_in_water_um2_per_um3": {"400 to 700 nm": 44, "700 to 1350 nm": 14}, "mean_interband_ε2_from_800_to_2500_nm": 6.3}, "structure": {"cell": {"a": 3.847, "c": 12.261}, "sites": [["Sr", "4e", 0, 0, 0.3592], ["Cu", "2a", 0, 0, 0], ["O", "4c", 0, 0.5, 0], ["O", "4e", 0, 0, 0.156]], "relaxed_in": "r²SCAN", "starting_structure": "a calculated one from the Materials Project"}, "ground_state": {"method": "r²SCAN", "program": "dft", "energy_above_hull_meV_per_atom": 33, "magnetic_order": "none"}, "notes_on_the_results": {"notes": ["The free electrons' plasma energy is 3.34 eV (4.1 across c and 0.6 along c). The plasmon is given for light polarised across c, where the crystal conducts best. With the transitions between bands, the lowest plasmon lies at 3.58 eV, where that polarisation's ε₁ rises through zero and ε₂, with the free electrons' part, is 0.60. By axis, the lowest plasmons are: 3.58 eV across c and 4.96 eV (a zero at 0.13 eV is too damped) along c.", "Up to 8 eV, the mean ε₂ of the transitions between bands has 6 peaks, of which the lowest in energy and the most prominent are 13 at 0.4 eV, 6.5 at 1.5 eV, 6.7 at 2.4 eV and 5.6 at 3.5 eV. For light polarised across c, the ε₂ of the transitions between bands is already over 1 at 0.3 eV, the lowest energy that is looked at, so no onset is given. But it falls under 1 higher up. Counting only energies below 5 eV, it stays there longest from 3.24 eV, and that stretch ends at 6.55 eV. It stays under 1 from the plasmon up to 6.55 eV, which is a clear window of 2.97 eV.", "At 633 nm, by axis, ε is −3.5 + 5.5i across c and 7.1 + 6.0i along c. Depending on the polarisation, it reflects 51% across c and 29% along c, a contrast of 22 points.", "Between 0.5 and 5 eV, a small sphere of it in water absorbs with its most prominent peak at 4.62 eV, where its cross-section for each volume is 131 μm² per μm³ and ε is −3.0 + 1.0i for the polarisation that absorbs most. The sphere's plasmon needs ε₁ near −3.5 and a small ε₂.", "From 0.3 eV, the lowest energy that is looked at, to 1.18 eV the crystal is hyperbolic: ε₁ is negative for one polarisation and positive for another, and in both larger in size than ε₂. The loss matters least at 0.34 eV, where ε is −115 + 55i across c and 12 + 5.3i along c. Its upper end is set by the negative ε₁, and just beyond it ε is −5.3 + 5.3i across c. The next widest such range is from 4.50 to 4.95 eV.", "The remaining notes are on the crystal's structure and ground state.", "By the formula's charges, there are holes on its Cu or its anions, which r²SCAN may spread too far. So the real crystal may have moments or a gap, as most other salts with such holes do in our calculations."]}, "run_times": {"this_property": ["r²SCAN single point with independent-particle optics (7 atoms, 800 k-points, 40 empty bands): 7.9 min on 4 vCPUs (AMD EPYC)."]}}